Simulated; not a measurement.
{"formula": "TmAc2ScS6", "space_group": "P2_1/c", "property": "relaxed structure and formation energy", "method": {"name": "r²SCAN", "program": "our DFT code", "known_error": "On compounds of trivalent lanthanides with 4f in the core in our tests, it missed measured volumes by 1.5% and five formation enthalpies by 0.1 eV per atom on average."}, "notes": ["A learned potential took the relaxation's first steps, and DFT finished it. No distortion of lower symmetry was looked for, except any that an order of spins or orbitals brings, so the crystal may be unstable against one.", "The values with spin–orbit coupling rest on a further run, with no atom moved. All the others leave it out. In our tests on six compounds, our DFT code and VASP differed by 0.01 eV per atom on average in the coupling's effect on the formation energy.", "The hull is built from a list of measured and predicted phases of these elements, in the same method. Most of those were relaxed by a learned potential and then loosely by DFT, which in a few left the potential's cell as it was.", "A label such as S1 counts that element's sites, in the structure's order.", "Our list of phases has no other structure of this formula, so none was compared.", "Tm is calculated as trivalent, with its 4f electrons held in the core, so their moment and levels are left out. Its PAW file is pslibrary's, regenerated with an added f projector that was set by agreement with VASP.", "Holding 4f in the core leaves false steps in formation energy from one lanthanide to the next. The energy above the hull mostly cancels these steps. A frozen 4f shell overstates the lanthanides' contraction. In our r²SCAN tests against measured cells, insulators' volumes were typically 2% too large with Pr or Nd and 1 to 2% too small with Dy to Tm, against 0.5% too large with Y, La or Lu. Tm's empty 4f level may really lie below the conduction band, and narrow the gap.", "Actinium has no stable isotope, so this crystal is radioactive.", "The gap in r²SCAN is usually too narrow, unless a real 4f level lies inside it.", "Its values with spin–orbit coupling are our DFT code's without it, plus the changes that VASP finds in r²SCAN, since our DFT code can't add it with our PAW files that hold 4f electrons in the core."], "structure": {"cell": {"a": 6.805, "b": 7.369, "c": 11.996, "beta": 124.31}, "sites": [["Tm", "2a", 0, 0, 0], ["Sc", "2d", 0.5, 0, 0.5], ["Ac", "4e", 0.2778, 0.0855, 0.7504], ["S", "4e", 0.1468, 0.0286, 0.255], ["S", "4e", 0.2452, 0.6889, 0.054], ["S", "4e", 0.3731, 0.1965, 0.0553]], "relaxed_in": "r²SCAN", "before_relaxation": {"source": "a calculated one from the Alexandria database", "space_group": "P2_1/c", "cell": {"a": 6.815, "b": 7.388, "c": 12.001, "beta": 124.27}, "sites": [["Tm", "2a", 0, 0, 0], ["Sc", "2d", 0.5, 0, 0.5], ["Ac", "4e", 0.2791, 0.0869, 0.7505], ["S", "4e", 0.1442, 0.0302, 0.2554], ["S", "4e", 0.2465, 0.6883, 0.0554], ["S", "4e", 0.3751, 0.1962, 0.0567]]}}, "values": {"formation_energy_eV_per_atom": -2.47, "energy_above_hull_meV_per_atom": 0, "band_gap_eV": 2.48, "gap_is_direct": true, "least_direct_gap_eV": 2.48, "density_g_per_cm3": 5.75, "volume_Å3_per_atom": 24.85, "magnetic_order_without_4f_moments": "none", "formation_energy_with_spin_orbit_eV_per_atom": -2.453, "band_gap_with_spin_orbit_eV": 2.42, "least_direct_gap_with_spin_orbit_eV": 2.42, "dimensions_of_bonding": 3, "is_polar": false, "nearest_neighbours_Å": {"Sc–S": 2.55, "Tm–S": 2.64, "Ac–S": 2.98}, "neighbours": {"Tm": "6 S (2 at 2.64, 2 at 2.66 and 2 at 2.69 Å) [TmS₆ octahedron]", "Sc": "6 S (2 at 2.55, 2 at 2.57 and 2 at 2.61 Å) [ScS₆ octahedron]", "Ac": "8 S at 2.98 to 3.45 Å [1 more S at 4.04 Å]", "S1": "1 Sc at 2.55 Å, 1 Tm at 2.64 Å and 2 Ac at 2.98 and 2.99 Å", "S2": "1 Sc at 2.57 Å, 1 Tm at 2.69 Å and 3 Ac (1 at 3.02, 1 at 3.20 and 1 at 3.45 Å)", "S3": "1 Sc at 2.61 Å, 1 Tm at 2.66 Å and 3 Ac (1 at 3.03, 1 at 3.19 and 1 at 3.43 Å)"}, "shortest_distances_of_other_pairs_Å": {"Sc–Ac": 3.93, "Tm–Ac": 3.94}, "lowest_mixture_of_other_formulas": [{"formula": "AcScS3", "space_group": "Pnma", "share_of_atoms": 0.5, "formation_energy_eV_per_atom": -2.425, "structure_is_by_analogy": true}, {"formula": "TmAcS3", "space_group": "P2_1/m", "share_of_atoms": 0.5, "formation_energy_eV_per_atom": -2.49, "structure_is_by_analogy": true}], "energy_above_that_mixture_meV_per_atom": -13}, "notes_on_the_results": {"notes": ["Through its 6 S, Tm shares faces with 2 Ac, edges with 4 Ac, and corners with 6 Sc and 2 Ac. Through its 6 S, Sc shares faces with 2 Ac, edges with 4 Ac, and corners with 6 Tm and 2 Ac. Through its 8 S, Ac shares faces with 1 Tm and 1 Sc, edges with 2 Tm, 2 Sc and 4 Ac, and corners with 1 Tm, 1 Sc and 6 Ac.", "The formation energy is relative to hcp Tm (taken without spin, though weak 5d moments would lower that metal by about 25 meV per atom in r²SCAN with 4f frozen), hcp Sc (ferromagnetic in r²SCAN, unlike the real metal; the moments lower that metal by about 40 meV per Sc atom), fcc Ac and orthorhombic S₈.", "No moments survive from a start with parallel spins.", "The band gap is direct, at Γ.", "In VASP's r²SCAN, the gap with spin–orbit coupling is 2.43 eV, against 2.49 eV without it."]}, "run_times": {"relaxation_and_ground_state": ["The learned potential PET-OMat, first guess at the structure, which DFT may not use (20 atoms): 7 s on 4 vCPUs (AMD EPYC).", "Our DFT code, r²SCAN single point (20 atoms, 24 k-points, spin-polarised): 38 s on 4 vCPUs (AMD EPYC).", "Our DFT code, r²SCAN single point (20 atoms, 90 k-points): 9 s on 16 vCPUs (AMD EPYC).", "Our DFT code, r²SCAN relaxation (20 atoms, 24 k-points, 8 steps): 34 s on 16 vCPUs (AMD EPYC).", "Our DFT code, r²SCAN single point with band energies, 2 runs (20 atoms, 24 k-points): 7 s (bands at 20 k-points) and 12 s (bands at 53 k-points) on 16 vCPUs (AMD EPYC)."]}}